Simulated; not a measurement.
{"formula": "Hg3ZrS2Cl6", "space_group": "P-3m1", "property": "orbital make-up of the electronic states", "method": {"name": "r²SCAN+rVV10, with Löwdin's projections of the states", "program": "our DFT code", "known_error": "In our tests on 61 crystals, our DFT code and VASP agreed within 0.05 eV on a centre and 1 point on a share nine times in ten, but another choice of orbitals often changes a share by 10 to 60% of itself, and typically moves a centre by 0.1 eV, or by 0.3 for an early metal's d and 0.7 for a metal's p."}, "notes": ["Our DFT code projects the states on free atoms' orbitals, made orthogonal by Löwdin's method, and our own script averages over energy, so counts and shares are approximate.", "A shell's centre is the mean energy of the middle 80% of its filled states, over all its element's atoms, and its marks are the means around their 10% and 90% points. Its count includes its share of the bonds, so a formally empty shell has one too.", "Energies are from the valence-band top, and states are counted down to −17 eV. A shell may have gaps between its marks, so its centre is a mean and needn't be a level. Weight in a distant band can pull a mark far out, and the centre too.", "The shares of the highest filled and the lowest empty state are means over any states that are degenerate with them. Those within 0.3 eV can differ, since a flatter band nearby can outweigh that state.", "The rest of the states lies in shells that aren't named, such as most elements' outer s, or in no orbital, as between the atoms. Most metals' empty p shells aren't projected on, so their neighbours' counts and shares take in part of that weight.", "These states are calculated without spin–orbit coupling, which would split Hg 5d.", "The remaining notes are on the crystal's structure and ground state.", "The gap of a halide in r²SCAN+rVV10 is typically 25 to 35% too narrow, by our tests."], "values": {"filled_shells": {"Hg 5d": {"electrons_per_atom": 9.9, "centre_eV": -5.41, "lower_mark_eV": -6.3, "upper_mark_eV": -4.3}, "Zr 4d": {"electrons_per_atom": 2.4, "centre_eV": null, "lower_mark_eV": null, "upper_mark_eV": -1.5}, "S 3p": {"electrons_per_atom": 4.7, "centre_eV": -1.97, "lower_mark_eV": null, "upper_mark_eV": -0.5}, "Cl 3p": {"electrons_per_atom": 5.5, "centre_eV": -1.64, "lower_mark_eV": -3.3, "upper_mark_eV": -0.5}}, "shares_within_0.3_eV_of_the_valence_band_top_percent": {"Cl 3p": 67, "S 3p": 18, "Hg 5d": 7, "Zr 4d": 1, "the rest": 6}, "shares_within_0.3_eV_of_the_conduction_band_bottom_percent": {"Zr 4d": 45, "S 3p": 17, "Cl 3p": 7, "Hg 5d": 2, "the rest": 30}, "shares_of_the_highest_filled_state_percent": {"Cl 3p": 46, "S 3p": 36, "Hg 5d": 10, "the rest": 8}, "shares_of_the_lowest_empty_state_percent": {"Zr 4d": 42, "S 3p": 19, "Cl 3p": 3, "Hg 5d": 3, "the rest": 32}}, "structure": {"cell": {"a": 7.435, "c": 6.943}, "sites": [["Hg", "3e", 0.5, 0, 0], ["Zr", "1b", 0, 0, 0.5], ["S", "2d", "1/3", "2/3", 0.1578], ["Cl", "6i", 0.1581, 0.8419, 0.7013]], "relaxed_in": "r²SCAN+rVV10", "starting_structure": "a calculated one from the Alexandria database"}, "ground_state": {"method": "r²SCAN+rVV10", "program": "our DFT code", "energy_above_hull_meV_per_atom": 12, "magnetic_order": "none"}, "notes_on_the_results": {"notes": ["Part of Zr 4d lies far down, among the s bands, which pull its lower mark down to −12.4 eV, and can pull its centre too, which comes out at −3.36 eV, so neither is given as a value.", "Part of S 3p lies far down, among the s bands, which pull its lower mark down to −6.0 eV, so that isn't given as a value.", "The remaining notes are on the crystal's structure and ground state.", "The crystal lies 12 meV per atom above another structure of this formula, a measured one (COD 1534936) in space group P2_1/c."]}, "run_times": {"this_property": ["Our DFT code, r²SCAN+rVV10 single point with density of states (12 atoms, 4×4×4 k-mesh, 648-point k-mesh for the density of states): 21 s on 16 vCPUs (Intel Xeon)."]}}